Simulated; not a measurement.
{"formula": "AgHgPS4", "space_group": "Pc", "property": "piezoelectric response", "method": {"name": "r²SCAN, from the Berry phases and stresses of strained cells, the Born charges and the vibrations at Γ, at 0 K", "program": "dft", "known_error": "In our tests of r²SCAN on three crystals like wurtzite, d₃₃ was 2 to 20% from the measured one, and a soft crystal's coefficients, or those whose electrons' and atoms' parts largely cancel, can be much further off."}, "notes": ["The coefficients are the independent ones of one domain, in Voigt's notation, with x along a and y in the plane of a and b. e is for a held strain, and d for a free crystal. Both change sign in the inverted crystal.", "The values leave out spin–orbit coupling.", "The remaining notes are on the crystal's structure and ground state.", "r²SCAN puts Cu's and Ag's filled d levels too high, so such a compound's gap is typically 0.6 to 1.1 eV too narrow, and can close."], "structure": {"cell": {"a": 6.32, "b": 6.486, "c": 9.835, "beta": 129.13}, "sites": [["Ag", "2a", 0, 0.1379, 0], ["Hg", "2a", 0.2457, 0.3156, 0.745], ["P", "2a", 0.49, 0.1839, 0.4963], ["S", "2a", 0.1302, 0.3091, 0.2832], ["S", "2a", 0.4294, 0.1193, 0.0261], ["S", "2a", 0.6225, 0.3478, 0.7172], ["S", "2a", 0.7762, 0.2148, 0.4602]], "relaxed_in": "r²SCAN", "starting_structure": "a calculated one from the Open Quantum Materials Database"}, "values": {"largest_longitudinal_e_C_per_m2": 0.45, "largest_longitudinal_d_pC_per_N": 10.9, "largest_shear_d_pC_per_N": 22.5, "size_of_hydrostatic_d_pC_per_N": 2.5, "largest_longitudinal_g_mV_m_per_N": 89.1, "largest_thickness_coupling_k2_percent": 2.6, "largest_shear_thickness_coupling_k2_percent": 6.9, "largest_clamped_film_e31f_C_per_m2": 0.52, "largest_harvesting_figure_GPa": 2.3, "e_C_per_m2": {"e11": 0.44, "e12": -0.12, "e13": -0.32, "e15": -0.11, "e24": 0.15, "e26": -0.18, "e31": 0.0, "e32": 0.16, "e33": 0.03, "e35": -0.21}, "d_pC_per_N": {"d11": 10.2, "d12": -1.7, "d13": -7.8, "d15": -10.2, "d24": 9.0, "d26": -14.1, "d31": 0.3, "d32": 3.8, "d33": -1.7, "d35": -12.5}, "elastic_constants_GPa": {"C11": 68.3, "C12": 16.2, "C13": 24.0, "C22": 45.8, "C23": 28.5, "C33": 68.8, "C44": 16.2, "C55": 16.8, "C66": 12.6, "C15": 3.8, "C25": -1.9, "C35": -2.2, "C46": -0.1}}, "ground_state": {"method": "r²SCAN", "program": "dft", "energy_above_hull_meV_per_atom": 0, "magnetic_order": "none"}, "notes_on_the_results": {"notes": ["The longitudinal e is largest in size along (x, y, z) = (−1.00, 0.00, 0.08), at −0.45 C/m². Of that, +0.60 comes from the electrons with the atoms held, and −1.05 from the atoms' shifts.", "A plate's most nearly longitudinal thickness vibration has a coupling k² of up to 2.6%, with the plate's normal along (x, y, z) = (−0.99, 0.00, 0.13). Along it, the static permittivity with the cell held is 12.9, and the stiffness against stretching is 66 GPa. A shear thickness vibration's k² is up to 6.9%, with the normal along (x, y, z) = (0.90, 0.00, 0.43). Its motion is along (x, y, z) = (−0.37, 0.00, 0.93), with an e of 0.37 C/m² in size and a stiffness at zero field of 17.0 GPa. The static permittivity along that normal is 12.5.", "In a film that its substrate holds in the plane, the transverse coefficient e₃₁,f, which is the charge on its faces for a stretch in the plane, is up to 0.52 C/m² in size, with the film's normal along (x, y, z) = (−1.00, 0.00, 0.07). With that normal, e₃₁,f is +0.52 C/m² for a stretch along (x, y, z) = (0.07, 0.00, 1.00), against +0.25 for one across that. Of the +0.52, −0.62 comes from the electrons with the atoms held, and +1.14 from the atoms' shifts. The harvesting figure e₃₁,f²/ε is up to 2.3 GPa, with the normal along (x, y, z) = (−1.00, 0.00, 0.07), where the film's relative permittivity is 13.3.", "In size, the largest longitudinal d is 10.9 pC/N, along (x, y, z) = (−0.99, 0.00, 0.13). The largest voltage coefficient g of a plate with electrodes on its faces, which is d over the free crystal's permittivity, both along its normal, is 89.1 mV m/N, along (x, y, z) = (−0.99, 0.00, 0.14). The largest shear coefficient of any cut is 22.5 pC/N in size, with the field along (x, y, z) = (0.91, 0.00, 0.42), and the shear in a plane that contains the field. The hydrostatic coefficient, which is the polarisation that an equal pressure on all sides gives, is 2.5 pC/N in size."]}, "run_times": {"this_property": ["r²SCAN DFPT Γ-point phonons, permittivity and Born charges with their ground state (14 atoms, 54 k-points, further k-points of its own for the field's response): 85 s on 16 vCPUs (AMD EPYC).", "r²SCAN single point with Berry-phase polarisation, 9 runs (14 atoms, 150 k-points): 12 to 21 s each on 16 vCPUs (AMD EPYC), summing to 2.4 min.", "Together these used 61 vCPU-minutes."]}}